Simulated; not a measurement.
{"formula": "Ba3SrSi2", "space_group": "Pmc2_1", "property": "large polarons", "method": {"name": "r²SCAN, by Fröhlich's model and Feynman's solution of it, from the band masses, the Born charges and the vibrations at Γ", "program": "dft", "known_error": "In our tests on six simple semiconductors and halides, the electrons' coupling lay within 20% of the value that follows from measurements in five (listed by Devreese, arXiv:cond-mat/0004497) and was half of it in CuCl (whose measured phonon we took from memory), and holes, edges of d or f bands and compounds of Pb, Bi or Po weren't tested."}, "notes": ["Masses are in electron masses, at the polar phonons' energy from each band edge, and α is the Fröhlich coupling. The model leaves out short-range forces, which can trap a carrier whatever its α.", "Here k is in the reciprocal vectors of the cell that is given."], "caution": "Some of these results are doubtful; see the notes after them.", "structure": {"cell": {"a": 5.372, "b": 10.114, "c": 8.278}, "sites": [["Ba", "2a", 0, 0.0798, 0], ["Ba", "2a", 0, 0.3345, 0.3673], ["Ba", "2b", 0.5, 0.1685, 0.6642], ["Sr", "2b", 0.5, 0.4166, 0.0308], ["Si", "2a", 0, 0.3514, 0.7741], ["Si", "2b", 0.5, 0.1528, 0.2586]], "relaxed_in": "r²SCAN", "starting_structure": "a calculated one from the Alexandria database"}, "values": {"electron_frohlich_coupling": 0.604, "electron_polaron_binding_meV": 14, "electron_polaron_mass_m_e": 0.6, "hole_frohlich_coupling": 0.762, "hole_polaron_binding_meV": 17, "hole_polaron_mass_m_e": 0.91, "mean_longitudinal_polar_phonon_meV": 22}, "ground_state": {"method": "r²SCAN", "program": "dft", "energy_above_hull_meV_per_atom": 34, "magnetic_order": "none"}, "notes_on_the_results": {"notes": ["ε∞ is 15.21 and ε₀ is 30.1, and 1/ε∞ − 1/ε₀, as a mean over directions, is 0.0324. The longitudinal polar modes that screen most lie between 10 and 28 meV.", "Electrons, at Γ: the conductivity mass is 0.54, and α uses ⟨√m⟩² = 0.56. Summed over the polar modes, α is 0.60, and with a mean phonon of 22 meV the length √(ħ/2mω) is 17.5 Å. The polaron is bound by 13.6 meV, and its mass is 0.60.", "Holes, at Γ: the conductivity mass is 0.77, and α uses ⟨√m⟩² = 0.89. Summed over the polar modes, α is 0.76, and with a mean phonon of 22 meV the length √(ħ/2mω) is 13.8 Å. The polaron is bound by 17.2 meV, and its mass is 0.91. With the band's anisotropy, the coupling is taken to add to the polaron's mass as α = 0.93 would in a round band. By direction and band, the masses run from about 0.38 to 1.8 or more, so one mass stands for them only roughly. Another valley at the zone-boundary point k = (0.5, 0, 0), 0.07 eV further from the gap, is left out.", "With so narrow a calculated gap, ε∞ and a light band's mass can be far off, and the polarons' values with them.", "The remaining notes are on the crystal's structure and ground state.", "In r²SCAN, a gap as narrow as this crystal's is often half the real one, or less."]}, "run_times": {"this_property": ["r²SCAN DFPT Γ-point phonons, permittivity and Born charges with their ground state (12 atoms, 90 k-points, 350-point k-mesh for the density and further k-points of its own for the field's response): 5.8 min on 16 vCPUs (AMD EPYC).", "r²SCAN single point with band energies (12 atoms, 48 k-points, bands at 56 k-points): 8 s on 16 vCPUs (AMD EPYC).", "r²SCAN single point with band energies, 3 runs (12 atoms, 48 k-points, bands at 12 k-points): 25 to 27 s each on 4 vCPUs (Intel Xeon), summing to 78 s.", "Together these used 1.7 vCPU-hours."]}}